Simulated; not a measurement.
{"formula": "GaS", "space_group": "P6_3/mmc", "property": "sound speeds, the Debye temperature, and rough estimates of the thermal conductivity", "method": {"name": "Christoffel's equation for sound, starting from the crystal as relaxed in r²SCAN+D3", "program": "dft", "run_in": "r²SCAN+D3", "by_quantity": ["Debye temperature, longitudinal speed of sound, transverse speed of sound: r²SCAN+D3, from the elastic constants"], "in_general": "The elastic constants, from strained cells in the ground state's own method, give the speeds and the Debye temperature. Cahill's model gives the conductivity of a glass, and Slack's formula a rough one for the crystal, with no scattering calculated and the anharmonicity guessed from Poisson's ratio. In our test on 51 measured crystals, with r²SCAN's elastic constants, Slack's was typically off by a factor of 2.6, either way. The ground state's own program gives the stresses. Our own scripts fit the elastic constants to them, and apply the published formulas."}, "structure": {"cell": {"a": 3.578, "c": 15.553}, "sites": [["Ga", "4f", "1/3", "2/3", 0.1717], ["S", "4f", "1/3", "2/3", 0.603]], "relaxed_in": "r²SCAN+D3", "starting_structure": "a measured one from the Crystallography Open Database"}, "values": {"longitudinal_sound_speed_of_a_polycrystal_in_km/s": 4.11, "shear_sound_speed_of_a_polycrystal_in_km/s": 2.41, "Debye_mean_of_the_sound_speeds_in_km/s": 2.41, "highest_sound_speed_in_any_direction_in_km/s": 5.62, "lowest_sound_speed_in_any_direction_in_km/s": 1.57, "acoustic_impedance_of_a_polycrystal_in_MRayl": 16.1, "Debye_temperature_from_the_elastic_constants_in_K": 258, "least_lattice_thermal_conductivity_at_300_K_by_Cahill's_model_in_W/(m_K)": 0.61, "lattice_thermal_conductivity_at_300_K_by_Slack's_formula_in_W/(m_K)": 3.1}, "notes_on_the_results": {"notes": ["Sound, from the elastic constants by the DFT code's r²SCAN+D3: in a polycrystal 4.11 km/s lengthwise and 2.41 in shear, from a bulk modulus of 36.1 GPa, a shear modulus of 22.7 GPa and a density of 3.92 g/cm³. Its acoustic impedance is 16.1 MRayl.", "The three waves' speeds in km/s are 5.62, 3.42 and 1.57 along a; 3.07, 1.57 and 1.57 along c. Over all directions they range from 1.57 to 5.62.", "Debye temperature: 258 K, from a mean speed of 2.41 km/s, which is over the single crystal's directions and weights the slowest waves most.", "Cahill's model gives 0.61 W/(m K) at 300 K for the conductivity that its lattice would have as a glass, which is roughly the least that it could have.", "Slack's formula gives 3.1 W/(m K) at 300 K, for 8 atoms in the primitive cell and a Grüneisen parameter of 1.45, which is only guessed from Poisson's ratio, 0.24. No scattering of phonons was calculated."]}, "run_times": {"this_calculation": ["r²SCAN+D3 relaxation in a fixed cell for the elastic constants, 3 runs (8 atoms, 128 k-points): from 6 s (1 step) to 21 s (4 steps) on 4 vCPUs (Intel Xeon), summing to 45 s.", "r²SCAN+D3 relaxation in a fixed cell for the elastic constants, 2 runs (8 atoms, 128 k-points): 31 s (4 steps) and 31 s (5 steps) on 16 vCPUs (Intel Xeon).", "Together these used 20 vCPU-minutes."]}}